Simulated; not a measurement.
{"formula": "LaY2Co", "space_group": "Cmcm", "property": "electric field gradients and quadrupole couplings", "method": {"name": "r²SCAN", "program": "dft", "known_error": "In our tests on 74 crystals, none a known magnet or with a U, 83 quadrupole couplings lay typically 10% from the measured ones, but small ones can be far off, and in four salts with nearly degenerate d orbitals Fe's Mössbauer splittings were mostly 1.6 to 3 times too large."}, "notes": ["The gradients are for atoms at rest. Vzz is the tensor's principal value of largest size. A coupling is the size of eQVzz/h, for the isotope's tabulated quadrupole moment Q (Stone, IAEA, INDC(NDS)-0833, 2021).", "The gradients are those of the magnetic state, whose order, uneven filling of the orbitals or slight distortion can give a site a gradient or an asymmetry that the structure's symmetry forbids. Where it makes a site's atoms differ, the largest is given. An NQR line leaves out the hyperfine field of that order, which would split it.", "The remaining notes are on the crystal's structure and ground state.", "r²SCAN puts the magnetic metals Cr, Fe and Co too low in energy beside many of their compounds, so one that has been made can seem unstable, most of all where that element is among its competing phases."], "caution": "Some of these results are doubtful; see the notes after them.", "values": {"sites": {"La": {"Vzz_1e21_V_per_m2": -8.9, "asymmetry": 0.8, "isotope": "139La", "quadrupole_coupling_size_MHz": 44.3, "highest_NQR_line_MHz": 8.84}, "Y": {"Vzz_1e21_V_per_m2": -2.27, "asymmetry": 0.84}, "Co": {"Vzz_1e21_V_per_m2": -5.56, "asymmetry": 0.63, "Vzz_axis": "along c", "isotope": "59Co", "quadrupole_coupling_size_MHz": 56.4, "highest_NQR_line_MHz": 11.6}}}, "structure": {"cell": {"a": 3.656, "b": 12.396, "c": 9.805}, "sites": [["La", "4c", 0, 0.0934, 0.25], ["Y", "8f", 0, 0.3558, 0.078], ["Co", "4c", 0, 0.7446, 0.25]], "relaxed_in": "r²SCAN", "starting_structure": "a calculated one from the Alexandria database"}, "ground_state": {"method": "r²SCAN", "program": "dft", "energy_above_hull_meV_per_atom": 61, "magnetic_order": "antiferromagnetic", "kind_of_order_is_decided_in_this_method": false}, "notes_on_the_results": {"notes": ["By Löwdin's projections, Co's d orbitals hold 7.98 electrons, and dxy + dx²−y² − (dxz + dyz)/2 − dz² is +0.06, with z along the axis of Vzz. These counts move charge from anions to cations, so they compare only between sites with like neighbours, and to about 0.03 electron. A positive imbalance makes Vzz more positive, but uneven p orbitals, which aren't counted, often outweigh it.", "At La and Y, a coarser mesh of k-points may change the gradient by up to a quarter, or by 0.04 × 10²¹ V/m² where it is small.", "Where the asymmetry is near 1, Vzz's sign and axis say little.", "The remaining notes are on the crystal's structure and ground state.", "Another structure of this formula, one from Alexandria in space group Pnma, lies 49 meV per atom below the crystal.", "The magnetic order is undecided, since the lowest states are too close to rank with confidence. DFT often gives a metal weak moments that the real one lacks, so this one's may not be real."]}, "run_times": {"this_property": ["r²SCAN single point with electric field gradients, 2 runs (16 atoms, spin-polarised): 87 s (216 k-points) and 5.4 min (440 k-points) on 16 vCPUs (AMD EPYC).", "r²SCAN single point (16 atoms, 216 k-points, spin-polarised): 3.6 min on 16 vCPUs (AMD EPYC).", "Together these used 2.8 vCPU-hours."]}}